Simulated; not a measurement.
{"formula": "Hf3Ni4Sb2As2", "space_group": "I-42m", "property": "lattice thermal conductivity", "of": {"temperature_K": 600}, "method": {"name": "the phonons' Boltzmann equation with three-phonon, four-phonon and isotope scattering, and wave-like tunnelling between branches, on forces from r²SCAN", "program": "The DFT code, phono3py 4.13 and FourPhonon 1.3, with our own scripts for the force constants", "known_error": "In our test of r²SCAN near 300 K on 44 crystals that are bonded in three dimensions, it lay typically 13% above single crystals' measured values and 50% above polycrystals', and one in ten was off by a factor of 2."}, "notes": ["The crystal is taken as perfectly ordered, and any mixing of its elements on one kind of site, as in a solid solution, would usually lower the conductivity, and greatly if their masses differ widely.", "The conductivity is a mean over directions, for the perfect lattice as it is at 0 K, whether or not that survives to this temperature.", "The force constants were fitted to the forces in 126 randomly displaced supercells, with Born charges found by perturbation theory with r²SCAN.", "The strongest bonds set the cubic forces' share, which says little of a loosely held atom.", "The carriers' medians are weighted by the heat that each mode carries, and that of the free path needn't be the product of the other two. These medians follow whichever modes still carry the heat, so more scattering can raise them.", "Branches are counted from the lowest at each wavevector.", "The phonons' mesh has 810 wavevectors, and a listed mode's share of the heat is that of all its equivalent wavevectors together. The modes nearest Γ also stand for the longer waves that the mesh misses, so their shares, and those of the lowest frequencies, depend on the mesh.", "Tunnelling between branches is in the conductivity, and is left out of the shares of the heat and of the medians.", "An element's sites are numbered in the order in which the structure lists them.", "Wavevectors q are in the reciprocal axes of the conventional cell.", "The values leave out spin–orbit coupling."], "caution": "The crystal's structure or ground state is in some doubt; see the notes after the results.", "structure": {"cell": {"a": 5.969, "c": 11.409}, "sites": [["Hf", "2a", 0, 0, 0], ["Hf", "4d", 0, 0.5, 0.25], ["Ni", "8i", 0.2431, 0.2431, 0.1229], ["Sb", "4e", 0, 0, 0.2647], ["As", "4c", 0, 0.5, 0]], "relaxed_in": "r²SCAN", "starting_structure": "a calculated one from the Open Quantum Materials Database"}, "values": {"conductivity_W_per_m_K": 3.2, "conductivity_by_axis_W_per_m_K": {"a": 3.3, "b": 3.3, "c": 3.0}, "isotopically_pure_conductivity_W_per_m_K": 3.2, "conductivity_in_100_nm_grains_W_per_m_K": 2.3, "conductivity_by_axis_within_one_100_nm_grain_W_per_m_K": {"a": 2.4, "b": 2.4, "c": 2.1}, "frequency_below_which_heat_is_carried_in_100_nm_grains_cm-1": {"50%": 60, "90%": 122}, "percent_of_heat_by_the_lowest_three_branches_in_100_nm_grains": 81, "lattice_thermal_diffusivity_mm2_per_s": 1.5, "isochoric_heat_capacity_MJ_per_m3_K": 2.21, "heat_carriers": {"median_free_path_nm": 30, "median_speed_km_per_s": 2.5, "median_lifetime_ps": 9.7, "percent_of_heat_capacity_that_carries_half_the_heat": 0.82}, "frequency_below_which_heat_is_carried_cm-1": {"50%": 50, "90%": 111}, "percent_of_heat_by_frequency_cm-1": {"0 to 20": 8, "20 to 40": 25, "40 to 60": 27, "60 to 80": 21, "80 to 100": 7, "100 to 120": 4, "120 to 140": 2, "140 to 160": 1, "over 160": 4}, "percent_of_heat_by_branch": {"1": 26, "2": 30, "3": 31, "4": 1, "5": 1, "6": 1, "7 to 33": 10}, "modes_that_carry_the_most_heat": [{"branch": 3, "at": "q = (1/9, 0, 1/5)", "equivalent_wavevectors": 8, "frequency_cm-1": 40, "speed_km_per_s": 4.6, "lifetime_ps": 22, "percent_of_heat": 4.7}, {"branch": 3, "at": "q = (1/9, 0, 0)", "equivalent_wavevectors": 4, "frequency_cm-1": 30, "speed_km_per_s": 4.7, "lifetime_ps": 29, "percent_of_heat": 4.0}, {"branch": 2, "at": "q = (1/9, 0, 0)", "equivalent_wavevectors": 4, "frequency_cm-1": 17, "speed_km_per_s": 2.7, "lifetime_ps": 77, "percent_of_heat": 3.5}, {"branch": 3, "at": "q = (0, 0, 1/5)", "equivalent_wavevectors": 2, "frequency_cm-1": 27, "speed_km_per_s": 4.6, "lifetime_ps": 46, "percent_of_heat": 2.8}, {"branch": 3, "at": "q = (1/9, 1/9, 1/5)", "equivalent_wavevectors": 8, "frequency_cm-1": 49, "speed_km_per_s": 4.5, "lifetime_ps": 14, "percent_of_heat": 2.7}, {"branch": 1, "at": "q = (1/9, 0, 1/5)", "equivalent_wavevectors": 8, "frequency_cm-1": 22, "speed_km_per_s": 2.6, "lifetime_ps": 36, "percent_of_heat": 2.5}, {"branch": 1, "at": "q = (1/9, 0, 0)", "equivalent_wavevectors": 4, "frequency_cm-1": 16, "speed_km_per_s": 2.6, "lifetime_ps": 54, "percent_of_heat": 2.2}, {"branch": 2, "at": "q = (1/9, 0, 1/5)", "equivalent_wavevectors": 8, "frequency_cm-1": 23, "speed_km_per_s": 2.7, "lifetime_ps": 29, "percent_of_heat": 2.1}], "heat_capacity_weighted_anharmonic_linewidth_percent_of_frequency": 1.8, "cubic_forces_at_classical_thermal_displacements_percent_of_harmonic": 19, "four_phonon_percent_of_heat_carrying_phonons_scattering": 5, "tunnelling_percent_of_conductivity": 5}, "ground_state": {"method": "r²SCAN", "program": "dft", "energy_above_hull_meV_per_atom": 49, "magnetic_order": "none"}, "notes_on_the_results": {"notes": ["The conductivity would be 5% higher without four-phonon scattering, and unchanged in the relaxation-time approximation.", "Our own correction for the longest sound waves, which phono3py's mesh samples poorly, gives 12% of the conductivity.", "The grains' walls are taken to scatter every phonon. The conductivity in grains includes 0.17 W/(m K) of tunnelling, which was calculated again with the walls' scattering added to the modes' widths. The values by axis within one grain include tunnelling.", "Tunnelling isn't calculated again for the mean values without four-phonon scattering and with one isotope of each element, but is held at 0.17 W/(m K).", "By the fitted force constants, the lowest optical mode at Γ is 100 cm⁻¹, moving the atoms mostly perpendicular to c, with 62% of its kinetic energy on Hf (53% on Hf2) and 28% on Sb; and the lowest mode of the waves that double the cell, at the zone-boundary point q = (0, 0, 1), is 59 cm⁻¹, moving the atoms mostly perpendicular to c, with 52% of its kinetic energy on Hf (43% on Hf2), 29% on Sb and 18% on Ni. A mode can be low because its atoms are heavy, so these shares needn't show which atom is held most loosely.", "A separate calculation of its harmonic spectrum, by frozen waves, found no imaginary mode at its own wavevectors.", "The remaining notes are on the crystal's structure and ground state.", "Without spin–orbit coupling, a narrow gap in r²SCAN of a compound of Sb, Te, Hg or Tl can be too wide as well as too narrow."]}, "run_times": {"this_property": ["Drawing of randomly displaced supercells: 1 s on 4 vCPUs (AMD EPYC).", "r²SCAN single point, 104 runs: from 8 s (44 atoms, 2×2×2 k-mesh) to 84 s (55 atoms, 12 k-points) on 16 vCPUs, summing to 53 min.", "r²SCAN single point, 26 runs (33 atoms): from 41 s (9 k-points) to 2.5 min (12 k-points) on 4 vCPUs (Intel Xeon), summing to 32 min.", "r²SCAN DFPT permittivity and Born charges with their ground state (11 atoms, 147 k-points, further k-points of its own for the field's response): 1.8 min on 16 vCPUs (Intel Xeon).", "phono3py and FourPhonon, phonon Boltzmann transport with three-phonon scattering and randomly sampled four-phonon processes, after a fit of force constants to given forces (11 atoms, 810 three-phonon q-points): 3.3 min on 16 vCPUs (AMD EPYC).", "Together these used 18 vCPU-hours."]}}